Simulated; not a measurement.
{"formula": "Na2NiS2", "space_group": "Cmc2_1", "property": "relaxed structure and formation energy", "method": {"name": "r²SCAN", "program": "dft", "known_error": "On compounds other than oxides and halides in our tests, it missed measured formation enthalpies by 0.06 eV per atom and volumes by 1.6% on average. Its competing phases and elements may have used any of our builds. Put on one zero, their energies agreed within 0.13 meV per atom in nine of ten, but about one magnetic run in fifty ended in another state."}, "notes": ["A learned potential took the relaxation's first steps, and DFT finished it. No distortion of lower symmetry was looked for, except any that an order of spins or orbitals brings, so the crystal may be unstable against one.", "The hull is built from a list of measured and predicted phases of these elements, in the same method. Most of those were relaxed by a learned potential and then loosely by DFT, which in a few left the potential's cell as it was.", "In our tests the cohesive energies of 22 transition metals missed by 0.4 eV per atom on average, and a compound carries its elements' errors in proportion.", "A label such as Na1 counts that element's sites, in the structure's order.", "The formation energy is relative to bcc Na, ferromagnetic fcc Ni and orthorhombic S₈.", "Our list of phases has no other structure of this formula, so none was compared."], "values": {"formation_energy_eV_per_atom": -0.968, "energy_above_hull_meV_per_atom": 0, "cohesive_energy_eV_per_atom": 3.51, "band_gap_eV": 0.91, "gap_is_direct": false, "least_direct_gap_eV": 1.26, "density_g_per_cm3": 3.02, "volume_Å3_per_atom": 18.57, "magnetic_order": "none", "dimensions_of_bonding": 3, "is_polar": true, "nearest_neighbours_Å": {"Ni–S": 2.22, "Na–S": 2.8}, "neighbours": {"Na1": "5 S (3 at 2.80, 1 at 2.86 and 1 at 2.93 Å)", "Na2": "6 S at 2.90 to 3.18 Å and 2 Ni at 3.15 Å [distorted NaS₆ trigonal prism]", "Ni": "4 S at 2.22 Å [NiS₄ square, angles 82 to 98°]", "S1": "2 Ni at 2.22 Å (98° apart) and 5 Na at 2.80 to 2.92 Å", "S2": "2 Ni at 2.22 Å (98° apart) and 6 Na at 2.80 to 3.18 Å"}, "shortest_distances_of_other_pairs_Å": {"Na–Ni": 3.02, "Na–Na": 3.35, "Ni–Ni": 3.35}, "lowest_mixture_of_other_formulas": [{"formula": "Na2S", "space_group": "Fm-3m", "share_of_atoms": 0.6, "formation_energy_eV_per_atom": -1.274, "structure_is_from": "the Materials Project"}, {"formula": "NiS", "space_group": "P6_3/mmc", "share_of_atoms": 0.4, "formation_energy_eV_per_atom": -0.486}], "energy_above_that_mixture_meV_per_atom": -9}, "structure": {"cell": {"a": 3.35, "b": 10.328, "c": 10.736}, "sites": [["Na", "4a", 0, 0.0706, 0], ["Na", "4a", 0, 0.3275, 0.208], ["Ni", "4a", 0, 0.3682, 0.871], ["S", "4a", 0, 0.05, 0.2603], ["S", "4a", 0, 0.2124, 0.4828]], "relaxed_in": "r²SCAN", "before_relaxation": {"source": "a calculated one from the Open Quantum Materials Database", "space_group": "Cmc2_1", "cell": {"a": 3.376, "b": 10.356, "c": 10.666}, "sites": [["Na", "4a", 0, 0.069, 0], ["Na", "4a", 0, 0.3277, 0.2112], ["Ni", "4a", 0, 0.3664, 0.8732], ["S", "4a", 0, 0.0521, 0.262], ["S", "4a", 0, 0.2139, 0.4857]]}}, "notes_on_the_results": {"notes": ["Through its 5 S, Na1 shares a face with 1 Na, edges with 5 Na and 3 Ni, and corners with 10 Na (Na–S–Na 73 to 159°) and 4 Ni. Through its 6 S, Na2 shares a face with 1 Na, edges with 7 Na and 4 Ni, and corners with 10 Na (Na–S–Na 113 to 144°) and 4 Ni. Through its 4 S, Ni shares edges with 7 Na and 2 Ni, and corners with 8 Na.", "The relaxed crystal is itself among the listed phases, one built by analogy with a form of Na₂PdS₂.", "No lower state came from starting with parallel spins.", "The band gap is indirect, from the zone-boundary point k = (0, 1, 0) to a point near k = (0.25, 0.04, 0.02). The least direct gap lies at a point near k = (0.22, 0.08, 0). Here k is in the reciprocal axes of the conventional cell.", "At its size, the gap in r²SCAN is typically 20 to 40% too narrow, by our tests, and can be under half the real one."]}, "run_times": {"relaxation_and_ground_state": ["The learned potential PET-OMat, first guess at the structure, which DFT may not use (10 atoms): 9 s on 4 vCPUs (Intel Xeon).", "r²SCAN single point, 5 runs (10 atoms): from 8 s (80 k-points, light settings) to 19 s (320 k-points) on 4 vCPUs, summing to 74 s.", "r²SCAN relaxation, 2 runs (10 atoms): 12 s (96 k-points, 2 steps) and 16 s (80 k-points, 5 steps) on 4 vCPUs (Intel Xeon).", "r²SCAN single point with band energies (10 atoms, 108 k-points, bands at 125 k-points): 8 s on 16 vCPUs (AMD EPYC).", "r²SCAN single point with band energies, 2 runs (10 atoms, 108 k-points): 14 s (bands at 25 k-points) and 32 s (bands at 38 k-points) on 4 vCPUs.", "Together these used 13 vCPU-minutes."]}}